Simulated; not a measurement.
{"formula": "Ag2Zn3Al4", "space_group": "P3m1", "property": "relaxed structure and formation energy", "method": {"name": "r²SCAN", "program": "dft", "known_error": "On alloys and other crystals with few anions or none in our tests, it missed measured formation enthalpies by 0.05 eV per atom and volumes by 1.5% on average. Its competing phases and elements may have used any of our builds. Put on one zero, their energies agreed within 0.13 meV per atom in nine of ten, but about one magnetic run in fifty ended in another state."}, "notes": ["A learned potential took the relaxation's first steps, and DFT finished it. No distortion of lower symmetry was looked for, except any that an order of spins or orbitals brings, so the crystal may be unstable against one.", "The hull is built from a list of measured and predicted phases of these elements, in the same method. Most of those were relaxed by a learned potential and then loosely by DFT, which in a few left the potential's cell as it was.", "In our tests the cohesive energies of 22 transition metals missed by 0.4 eV per atom on average, and a compound carries its elements' errors in proportion.", "The states at the Fermi level are averaged over about 0.1 eV.", "A label such as Ag1 counts that element's sites, in the structure's order.", "The formation energy is relative to fcc Ag, hcp Zn and fcc Al.", "Our list of phases has no other structure of this formula, so none was compared."], "values": {"formation_energy_eV_per_atom": 0.064, "energy_above_hull_meV_per_atom": 92, "cohesive_energy_eV_per_atom": 2.66, "band_gap_eV": 0.0, "states_at_fermi_level_per_eV_per_atom": 0.29, "unenhanced_sommerfeld_coefficient_mJ_per_K2_per_mol_of_atoms": 0.67, "density_g_per_cm3": 6.0, "volume_Å3_per_atom": 15.99, "magnetic_order": "none", "dimensions_of_bonding": 3, "is_polar": true, "nearest_neighbours_Å": {"Ag–Al": 2.64, "Zn–Al": 2.73, "Ag–Zn": 2.75}, "neighbours": {"Ag1": "1 Al at 2.64 Å, 3 Zn at 2.75 Å and 6 Ag at 2.85 Å", "Ag2": "3 Zn at 2.78 Å, 3 Al at 2.79 Å and 6 Ag at 2.85 Å [anticuboctahedron]", "Zn1 and Zn3": "6 Al at 2.73 to 2.78 Å and 6 Zn at 2.85 Å [anticuboctahedron]", "Zn2": "6 Ag (3 at 2.75 and 3 at 2.78 Å) and 6 Zn at 2.85 Å [anticuboctahedron]", "Al1 and Al4": "3 Zn at 2.77 to 2.78 Å and 9 Al at 2.84 to 2.85 Å [anticuboctahedron]", "Al2": "1 Ag at 2.64 Å, 3 Zn at 2.74 Å and 6 Al at 2.85 Å", "Al3": "3 Zn at 2.73 Å, 3 Ag at 2.79 Å and 6 Al at 2.85 Å [anticuboctahedron]"}, "lowest_mixture_of_other_formulas": [{"formula": "AgZn2", "space_group": "Fd-3m", "share_of_atoms": 0.5, "formation_energy_eV_per_atom": -0.048, "structure_is_by_analogy": true}, {"formula": "Al", "share_of_atoms": 0.389}, {"formula": "AgAl", "space_group": "Pmmn", "share_of_atoms": 0.111, "formation_energy_eV_per_atom": -0.043, "structure_is_from": "Alexandria"}], "energy_above_that_mixture_meV_per_atom": 92}, "structure": {"cell": {"a": 2.848, "c": 20.486}, "sites": [["Ag", "1a", 0, 0, 0], ["Ag", "1a", 0, 0, 0.2165], ["Zn", "1a", 0, 0, 0.4329], ["Zn", "1b", "1/3", "2/3", 0.1074], ["Zn", "1b", "1/3", "2/3", 0.7642], ["Al", "1a", 0, 0, 0.6555], ["Al", "1a", 0, 0, 0.8712], ["Al", "1b", "1/3", "2/3", 0.3267], ["Al", "1b", "1/3", "2/3", 0.5423]], "relaxed_in": "r²SCAN", "before_relaxation": {"source": "a calculated one from the Alexandria database", "space_group": "P3m1", "cell": {"a": 2.913, "c": 20.43}, "sites": [["Ag", "1a", 0, 0, 0], ["Ag", "1a", 0, 0, 0.2175], ["Zn", "1a", 0, 0, 0.4319], ["Zn", "1b", "1/3", "2/3", 0.1076], ["Zn", "1b", "1/3", "2/3", 0.7658], ["Al", "1a", 0, 0, 0.6565], ["Al", "1a", 0, 0, 0.8713], ["Al", "1b", "1/3", "2/3", 0.3266], ["Al", "1b", "1/3", "2/3", 0.543]]}}, "notes_on_the_results": {"notes": ["No lower state came from starting with parallel spins."]}, "run_times": {"relaxation_and_ground_state": ["The learned potential PET-MAD, first guess at the structure, which DFT may not use (9 atoms): 9 s on 4 vCPUs (AMD EPYC).", "r²SCAN single point, 5 runs (9 atoms): from 10 s (288 k-points, light settings) to 26 s (288 k-points, spin-polarised, light settings) on 4 vCPUs (Intel Xeon), summing to 92 s.", "r²SCAN relaxation (9 atoms, 338 k-points, 5 steps): 12 s on 16 vCPUs (Intel Xeon).", "r²SCAN single point with band energies (9 atoms, 392 k-points, bands at 182 k-points): 8 s on 16 vCPUs (AMD EPYC).", "Together these used 12 vCPU-minutes."]}}